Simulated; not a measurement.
{"title": "A matched pair for the selective deposition of Ru: Ru(tmm)(CO)₃, with hexyne as the inhibitor, on Ru(0001) and on hydroxylated Si₃N₄", "precursor": "Ru(tmm)(CO)₃ [tricarbonyl(trimethylenemethane)ruthenium]", "inhibitor": "hexyne [3-hexyne]", "co-reactant": "H₂ [hydrogen]", "series": ["Selective deposition: Ru(tmm)(CO)₃ [tricarbonyl(trimethylenemethane)ruthenium], after each inhibitor, on two surfaces. The first is bare Ru(0001), and the second is β-Si₃N₄(0001) with 6.0 OH and 6.0 NH per nm²", "Selective deposition: Ru(tmm)(CO)₃ [tricarbonyl(trimethylenemethane)ruthenium], after hexyne [3-hexyne], on two surfaces. The first is bare Ru(0001), and the second is each member in turn"], "method": "Plane-wave PAW DFT, on periodic slabs. Learned potentials quenched any glass and proposed the poses and paths, and r²SCAN+rVV10 refined the lowest, so it gives the structures, bond lengths and charges. The other functionals' energies are single points on those structures, with hybrids only where the slab has a gap. A lower pose or path may exist, and only a few sorts of first reaction were searched. On a layer those were up to three sorts at what is left of the surface, and one attack on the inhibitor.", "known_errors": "Such calculations failed our test of whether they predict a measured selectivity. A kinetic rule, which we fixed beforehand, turned their energies into a call of growth on one surface, on the other, or with no selectivity. It was right for 22 of 50 published cases (44%), where always saying “no selectivity” is right for 25. Of the 25 selective cases it got 6 and had 3 backwards, and it called 9 of the other 25 selective. Where all the functionals agreed it was right for 19 of 38. On 24 further cases it got 11, as does that same guess. This tests the slabs, the energies and that rule together, and says nothing of any one energy's accuracy. The simpler comparisons of rates that are given here weren't tested themselves, and neither they nor the methods' agreement should be read as a forecast of whether or where a film grows. Each surface is one small, ideal patch, which is taken to stay as it is. A rate is that of the most reactive site that was found, however scarce, so a face with few such sites can seem as reactive as one with many. Steps, grain boundaries, dirt, later reactions, the precursor's decomposition in the gas and the growth of nuclei are left out, so a ratio of first steps' rates isn't a film's selectivity. This method's transition states missed our check against measurements: r²SCAN+rVV10 put 18 of 19, mostly of small molecules on silicon and metals, lower against the gas than experiments do, and was off by 0.38 eV on average (76% of their mean size, or 3.7 decades in a rate at 250 °C), and rev-vdW-DF2 by 0.30 eV (59%). A second check judged r²SCAN+rVV10's mean errors by pass marks that we fixed beforehand. Its measurements are mostly of small molecules, and its desorptions mostly of weakly bound ones, near 200 K. The 55 free-energy barriers to desorption from metals were 22% off, mostly too high, which passes, but is no better than guessing one value for all (rev-vdW-DF2 was 30% off, mostly too low, and misses). Without Au and Ag r²SCAN+rVV10's error is 32%, which would miss. The 31 on bare oxides and graphite were 18% off, which passes (rev-vdW-DF2 was 29% off, and misses). The 20 prefactors of desorption were 1.5 decades off, mostly too high, which only just passes, but is no better than guessing one value for all. The 16 free-energy barriers to a first reaction on metals were 26% off, mostly too low, which misses (rev-vdW-DF2 was 26% off, mostly too low, and misses). The 14 free-energy barriers to a layer's decomposition on metals were 51% off, mostly too high, which misses, and is no better than guessing one value for all (rev-vdW-DF2 was 50% off, and misses). The worst was four times too high, in a perfect layer that left its fragments no free site, and 3 more layers gave no value. The 10 chances that a precursor reacts at a collision were 4.2 decades off, too high in 8, which misses, and is no better than guessing one value for all (rev-vdW-DF2 was 4.0 decades off, too high in 8, and misses). About half of those references are our estimates from the dose that saturates a face, whereas the calculation is for its best site. The 12 chances that H₂ or CH₄ reacts at a collision with a metal were 1.6 decades off, too high in 12, which passes (rev-vdW-DF2 was 1.0 decades off, too high in 10, and passes). The 43 full layers' densities were 27% off, which misses. On metals the outcome was right for 42 of 43 molecules that react on heating, and 18 of 27 that leave whole, which misses. Another 5 of its slowest cases hadn't ended. No rate was checked for a precursor of Mo, Ru or Hf, on a native oxide, or for any precursor on a layer. The hydroxylated Si₃N₄ slab isn't in its lowest form. The values here count from the slab as it was prepared, unless they say otherwise.", "definitions": "Energies are electronic ones, in eV, with no zero-point term. A binding energy, a top and a reaction energy count from the surface and the molecule apart, and are negative where they lie lower. A reaction's top is its highest saddle, or what stands in for one, and its products may lie higher still. Its barrier is that top above the whole molecule's bound state, as it's given. No barrier was searched between that state and the gas or a path's start, so the desorption barrier is taken as the binding's size. A reaction's values are those of the site where its path was followed, and its product may lie lower at another. A table of the fastest reaction's rates takes each method's own fastest at each temperature. But on a layer each reaction's way in from the gas was followed too, and gives the top where it's the harder step. A layer's loss counts from the intact layer, with any co-reactant apart. It's that of one of the better-held molecules, so a weaker one may go sooner, and the last ones later. A method that has no value for it is given r²SCAN+rVV10's in the fates. Those and the uptakes are a freshly dosed layer's, before any co-reactant. A star marks what is bound to the surface, and ·H a molecule or ligand that has taken up a hydrogen.", "rates": {"about": "Rates are by transition-state theory, from each named method's energies on r²SCAN+rVV10's structures, with a value for each temperature. The spread is the range of the methods' logarithms. rev-vdW-DF2 and optB88-vdW are close kin, so their agreement shows little. Gases are ideal, with their translation, rigid rotation, symmetry number and spin. Calculated vibrations are r²SCAN+rVV10's harmonic ones, of the whole molecule and of the surface's light atoms that it engages. A small imaginary one counts as real, and any under 50 cm⁻¹ is raised to that. Estimated vibrations come from a rule of ours, which turns a gas's rigid motions into soft vibrations and is fitted to calculated ones, so their prefactors are only typical ones. On 919 calculated states, most of them outside that fit, it misses the free energy's thermal part by 12% on average (about 13-fold in a rate at 280 °C), and by far more with bulky ligands, so it's shifted to match a like calculated state where there is one. For a bulky precursor that is bonded or reacting on an insulator's layer, that shift instead comes from fits of ours to how tightly its structure is held, made on about 4,000 calculated states. With each face left out in turn, they miss those states' thermal part by 5% on average (about threefold in a rate at 250 °C). They're less sure in the most crowded states, and at a top that is no saddle. On a conductor's layer the same fits are used, and are less sure, since they were made on insulators. They're corrected there by half of their mean miss on the clean face, for that precursor or else for others. Every site is taken to cover 0.2 nm², to match the calculated one, to ignore its neighbours and to trap each molecule that strikes it while it's empty. Desorption follows from that by detailed balance. “At once” marks a constant over kT/h, about 10¹³ s⁻¹, where this theory fails and no spread is given. A reaction's rate is how fast an unreacted site is converted for good, if that were its only reaction. A product can fall back until its by-product leaves, or until a further step uses it up, which is assumed to take a second. Only the time that a site spends unreacted is counted, so a rate can exceed that step's. A layer's group that leaves as a molecule counts as lost only once it's in the gas. An H atom that splits off an arriving molecule on a metal is assumed not to return. The rate includes the wait for a molecule, so it can't exceed the collisions, and methods that all reach that limit may still differ on the barrier. Tunnelling, other conformers and a weakly bound molecule's free gliding are left out, so the spread isn't the whole error. These are single steps on an ideal face, and not rates of growth.", "celsius": [150, 250, 350], "pressures_Pa": {"precursor": 10, "inhibitor": 100, "co-reactant": 100}}, "surfaces": {"Ru(0001)": {"is": "bare Ru(0001)", "work_function_eV": {"r²SCAN+rVV10": 5.15}}, "hydroxylated Si₃N₄": {"is": "β-Si₃N₄(0001) with 6.0 OH and 6.0 NH per nm²", "note": "The crystal's own narrow channels run straight through the slab, to its held back. Its lowest empty level lies at its back.", "slab's_band_edges_from_the_vacuum_eV": {"r²SCAN+rVV10": {"highest_filled": -6.61, "lowest_empty": -1.92}, "HSE06-D3(BJ)": {"highest_filled": -7.25, "lowest_empty": -2.17}}}}, "precursor_on_the_clean_surfaces": {"Ru(0001)": {"cell": "1.01 nm², 64 atoms before the gas, 3×3 k-points and 540 eV", "doubts": ["Some of these results are doubtful; see the notes after them."], "whole_molecule": {"held_by": "10 bonds between its C and the face's Ru, 3 bonds between its Ru and the face's Ru and 1 bond between its O and the face's Ru", "shortest_distances_Å": {"its C to the face's Ru": 2.0, "its Ru to the face's Ru": 2.66, "its O to the face's Ru": 2.19}, "its_most_stretched_bond": "Ru–C, by 61%", "bader_charge_of_the_bound_molecule_e": -1.39, "binding_energy_eV": {"r²SCAN+rVV10": -4.17, "rev-vdW-DF2": -3.54, "optB88-vdW": -3.2, "spread": "0.97 eV (23%)"}, "vibrations": "calculated", "desorption": {"log10_prefactor_per_second_at_250_C": 18.9, "log10_rate_constant_per_second": {"r²SCAN+rVV10": [-32.3, -22.5, -15.8], "rev-vdW-DF2": [-24.7, -16.3, -10.7], "optB88-vdW": [-20.7, -13.1, -8.0], "spread": [11.6, 9.4, 7.8]}}}, "fastest_reaction_by_r²SCAN+rVV10_at_250_C": {"equation": "Ru(tmm)(CO)₃ → C₇H₅O₃Ru* + H*, by C–H scission", "doubts": ["Its top is the highest structure on the lowest way through all that DFT's search calculated, and may be no true saddle.", "Some of these results are doubtful; see the notes after them."], "sort": "scission of one of its C–H bonds", "lengths_at_its_top_Å": {"C–H, parting": 1.57}, "bader_charge_of_the_gas's_atoms_at_its_end_e": -1.74, "barrier_eV": {"r²SCAN+rVV10": 0.26, "rev-vdW-DF2": 0.26, "optB88-vdW": 0.31, "spread": "0.05 eV (19%)"}, "top_eV": {"r²SCAN+rVV10": -3.91, "rev-vdW-DF2": -3.27, "optB88-vdW": -2.89, "spread": "1.02 eV (26%)"}, "reaction_energy_eV": {"r²SCAN+rVV10": -4.55, "rev-vdW-DF2": -3.88, "optB88-vdW": -3.49, "spread": "1.06 eV (23%)"}, "vibrations": "calculated", "log10_prefactor_per_second_at_250_C": 13.1, "notes_on_the_results": {"doubts": ["An approximate top stands in for its transition state, so its rate is rough."]}}, "log10_rate_of_the_fastest_reaction_per_site_per_second": {"r²SCAN+rVV10": [4.2, 4.2, 4.1], "rev-vdW-DF2": [4.2, 4.2, 4.1], "optB88-vdW": [4.2, 4.2, 4.1], "spread": [0.0, 0.0, 0.0]}, "other_reactions": [{"equation": "Ru(tmm)(CO)₃ → Ru(tmm)(CO)₂* + CO*", "doubts": ["Some of these results are doubtful; see the notes after them."], "r²SCAN+rVV10": {"reaction_energy_eV": -4.26}, "notes_on_the_results": {"doubts": ["At 250 °C its product mostly falls back.", "Its top has no imaginary vibration among the atoms that were moved, so it's very flat, or needs more of the face to move.", "Its reaction energy is that of a lower form of the product, to which no way was calculated."]}}], "notes_on_the_results": {"doubts": ["The bound molecule has a bond far longer than in the gas (Ru–C, by 61%), so it's only loosely called whole. Its binding, and the barriers that count from it, are those of a molecule that has already opened or partly come apart."]}}, "hydroxylated Si₃N₄": {"cell": "1.50 nm², 150 atoms before the gas, 1×1 k-points and 540 eV", "whole_molecule": {"held_by": "no bond or hydrogen bond, going by distances", "shortest_distances_Å": {"its O to the face's H": 2.45}, "bader_charge_of_the_bound_molecule_e": -0.01, "binding_energy_eV": {"r²SCAN+rVV10": -0.66, "rev-vdW-DF2": -0.5, "optB88-vdW": -0.7, "HSE06-D3(BJ)": -0.64, "ωB97M-V": -0.71, "spread": "0.21 eV (32%)"}, "vibrations": "calculated", "desorption": {"log10_prefactor_per_second_at_250_C": 17.3, "log10_rate_constant_per_second": {"r²SCAN+rVV10": [10.7, 12.0, 12.8], "rev-vdW-DF2": [12.6, "at once", "at once"], "optB88-vdW": [10.2, 11.6, 12.5], "HSE06-D3(BJ)": [11.0, 12.2, 13.0], "ωB97M-V": [10.2, 11.6, 12.5], "spread": [2.4, null, null]}}}, "fastest_reaction_by_r²SCAN+rVV10_at_250_C": {"equation": "O–H* + Ru(tmm)(CO)₃ → O–Ru(CO)₃(tmm·H)*", "doubts": ["Some of these results are doubtful; see the notes after them."], "sort": "addition of the face's O–H to its tmm ligand and its Ru", "lengths_at_its_top_Å": {"O–H, parting": 1.52, "H–C, forming": 1.27, "Ru–O, forming": 3.11}, "bader_charge_of_the_gas's_atoms_at_its_end_e": 0.7, "barrier_eV": {"r²SCAN+rVV10": 1.5, "rev-vdW-DF2": 1.36, "optB88-vdW": 1.38, "HSE06-D3(BJ)": 1.45, "ωB97M-V": 1.54, "spread": "0.18 eV (12%)"}, "top_eV": {"r²SCAN+rVV10": 0.84, "rev-vdW-DF2": 0.86, "optB88-vdW": 0.68, "HSE06-D3(BJ)": 0.82, "ωB97M-V": 0.83, "spread": "0.18 eV (21%)"}, "reaction_energy_eV": {"r²SCAN+rVV10": -0.9, "rev-vdW-DF2": -0.72, "optB88-vdW": -1.0, "HSE06-D3(BJ)": -0.86, "ωB97M-V": -0.98, "spread": "0.28 eV (31%)"}, "vibrations": "calculated", "log10_prefactor_per_second_at_250_C": 12.6, "notes_on_the_results": {"doubts": ["A path with a saddle 0.35 eV lower was passed over, for its poorer product or its other stages.", "Its reaction energy is that of a lower form of the product, to which no way was calculated."]}}, "log10_rate_of_the_fastest_reaction_per_site_per_second": {"r²SCAN+rVV10": [-10.5, -8.6, -7.7], "rev-vdW-DF2": [-10.7, -8.8, -9.0], "optB88-vdW": [-8.6, -7.1, -6.7], "HSE06-D3(BJ)": [-10.2, -8.4, -7.9], "ωB97M-V": [-10.3, -8.5, -7.4], "spread": [2.1, 1.7, 2.3]}, "other_reactions": [{"equation": "Ru(tmm)(CO)₃ → Ru(tmm)(CO)₂* + CO", "r²SCAN+rVV10": {"reaction_energy_with_the_by_product_in_the_gas_eV": 0.86}}]}}, "inhibitor_on_the_clean_surfaces": {"Ru(0001)": {"cell": "1.01 nm², 64 atoms before the gas, 3×3 k-points and 510 eV", "whole_molecule": {"held_by": "6 bonds between its C and the face's Ru", "shortest_distances_Å": {"its C to the face's Ru": 2.1}, "its_most_stretched_bond": "C–C, by 18%", "bader_charge_of_the_bound_molecule_e": -0.62, "binding_energy_eV": {"r²SCAN+rVV10": -3.57, "rev-vdW-DF2": -3.21, "optB88-vdW": -3.04, "spread": "0.53 eV (15%)"}, "vibrations": "calculated", "desorption": {"log10_prefactor_per_second_at_250_C": 18.8, "log10_rate_constant_per_second": {"r²SCAN+rVV10": [-23.7, -15.5, -10.0], "rev-vdW-DF2": [-19.3, -12.0, -7.1], "optB88-vdW": [-17.3, -10.4, -5.7], "spread": [6.4, 5.1, 4.3]}}}, "fastest_reaction_by_r²SCAN+rVV10_at_250_C": {"equation": "hexyne → C₆H₉* + H*, by C–H scission", "doubts": ["Some of these results are doubtful; see the notes after them."], "sort": "scission of one of its C–H bonds", "lengths_at_its_top_Å": {"C–H, parting": 1.59}, "bader_charge_of_the_gas's_atoms_at_its_end_e": -0.98, "barrier_eV": {"r²SCAN+rVV10": 0.36, "rev-vdW-DF2": 0.35, "optB88-vdW": 0.42, "spread": "0.07 eV (19%)"}, "top_eV": {"r²SCAN+rVV10": -3.21, "rev-vdW-DF2": -2.86, "optB88-vdW": -2.62, "spread": "0.59 eV (18%)"}, "reaction_energy_eV": {"r²SCAN+rVV10": -3.83, "rev-vdW-DF2": -3.44, "optB88-vdW": -3.21, "spread": "0.62 eV (16%)"}, "vibrations": "calculated", "log10_prefactor_per_second_at_250_C": 13.2, "notes_on_the_results": {"doubts": ["By r²SCAN+rVV10 at 250 °C its H could return within a second, so its rate holds only if that H is carried off.", "Its reaction energy is that of a lower form of the product, to which no way was calculated."]}}, "log10_rate_of_the_fastest_reaction_per_site_per_second": {"r²SCAN+rVV10": [5.5, 5.4, 5.4], "rev-vdW-DF2": [5.5, 5.4, 5.4], "optB88-vdW": [5.5, 5.4, 5.4], "spread": [0.0, 0.0, 0.0]}}, "hydroxylated Si₃N₄": {"cell": "1.50 nm², 150 atoms before the gas, 1×1 k-points and 540 eV", "whole_molecule": {"held_by": "no bond or hydrogen bond, going by distances", "shortest_distances_Å": {"its C to the face's H": 2.1}, "bader_charge_of_the_bound_molecule_e": 0.05, "binding_energy_eV": {"r²SCAN+rVV10": -0.65, "rev-vdW-DF2": -0.57, "optB88-vdW": -0.75, "HSE06-D3(BJ)": -0.67, "ωB97M-V": -0.69, "spread": "0.18 eV (28%)"}, "vibrations": "calculated", "desorption": {"log10_prefactor_per_second_at_250_C": 16.9, "log10_rate_constant_per_second": {"r²SCAN+rVV10": [10.4, 11.7, 12.5], "rev-vdW-DF2": [11.4, 12.5, "at once"], "optB88-vdW": [9.2, 10.7, 11.7], "HSE06-D3(BJ)": [10.2, 11.5, 12.3], "ωB97M-V": [10.0, 11.3, 12.2], "spread": [2.2, 1.8, null]}}}, "fastest_reaction_by_r²SCAN+rVV10_at_250_C": {"equation": "O–H* + hexyne → O–(hexyne·H)*", "doubts": ["Some of these results are doubtful; see the notes after them."], "sort": "addition of the face's O–H across its C≡C bond", "lengths_at_its_top_Å": {"O–H, parting": 1.65, "H–C, forming": 1.17, "C–O, forming": 2.39}, "bader_charge_of_the_gas's_atoms_at_its_end_e": 0.62, "barrier_eV": {"r²SCAN+rVV10": 1.84, "rev-vdW-DF2": 1.69, "optB88-vdW": 1.73, "HSE06-D3(BJ)": 1.99, "ωB97M-V": 2.1, "spread": "0.41 eV (22%)"}, "top_eV": {"r²SCAN+rVV10": 1.19, "rev-vdW-DF2": 1.12, "optB88-vdW": 0.98, "HSE06-D3(BJ)": 1.32, "ωB97M-V": 1.41, "spread": "0.43 eV (36%)"}, "reaction_energy_eV": {"r²SCAN+rVV10": -1.48, "rev-vdW-DF2": -1.39, "optB88-vdW": -1.52, "HSE06-D3(BJ)": -1.54, "ωB97M-V": -1.47, "spread": "0.15 eV (10%)"}, "vibrations": "calculated", "log10_prefactor_per_second_at_250_C": 12.6, "notes_on_the_results": {"doubts": ["Its reaction energy is that of a lower form of the product, to which no way was calculated."]}}, "log10_rate_of_the_fastest_reaction_per_site_per_second": {"r²SCAN+rVV10": [-12.9, -10.3, -8.5], "rev-vdW-DF2": [-12.1, -9.6, -7.9], "optB88-vdW": [-10.5, -8.3, -6.8], "HSE06-D3(BJ)": [-14.4, -11.5, -9.5], "ωB97M-V": [-15.6, -12.4, -10.3], "spread": [5.1, 4.1, 3.5]}, "other_reactions": [{"equation": "N–H* + hexyne → N–(hexyne·H)*", "doubts": ["Its top is the highest structure on the lowest way through all that DFT's search calculated, and may be no true saddle."], "r²SCAN+rVV10": {"reaction_energy_eV": -0.41}}]}}, "inhibitor_layers": {"Ru(0001)": {"form": "a layer of C₆H₉ from hexyne, held by C–Ru bonds (hexyne → C₆H₉* + ½ H₂)", "molecules_in_the_cell": 5, "molecules_per_nm2": 3.2, "height_Å": 4.8, "bonds_to_the_face": {"C–Ru": {"for_each_molecule": 6.4, "mean_Å": 2.18}}, "share_of_the_face_hidden_from_above": 0.94, "widest_opening_from_above_Å": 0.9, "widest_opening_with_one_missing_Å": 1.8, "energy_of_adding_the_first_eV": {"r²SCAN+rVV10": -3.16, "rev-vdW-DF2": -2.88, "optB88-vdW": -2.71, "spread": "0.45 eV (14%)"}, "loss_by_H₂": {"equation": "C₆H₉* + H₂ → hexyne + H*", "doubts": ["Some of these results are doubtful; see the notes after them."], "note": "Its top isn't given, as no sound one was located.", "reaction_energy_with_the_by_product_in_the_gas_eV": {"r²SCAN+rVV10": 1.73, "rev-vdW-DF2": 1.53, "optB88-vdW": 1.47, "spread": "0.26 eV (15%)"}, "vibrations": "calculated", "log10_rate_per_molecule_per_second": {"r²SCAN+rVV10": [-13.5, -7.6, -4.6], "rev-vdW-DF2": [-9.5, -5.5, -3.0], "optB88-vdW": [-8.5, -4.9, -2.5], "spread": [5.0, 2.7, 2.1]}, "notes_on_the_results": {"doubts": ["One of its bonds parts where no saddle was located, so its saddle is that of another stage.", "The layer is crowded, in that its weakest molecule gains 1.7 eV less than a lone one in r²SCAN+rVV10. Any one molecule's loss can relieve that, so a fast loss may only thin the layer."]}}}, "hydroxylated Si₃N₄": {"no_layer": "No layer was built, since by r²SCAN+rVV10 the whole molecule leaves within a second even at 100 °C, and no reaction that was found would leave a lasting product within an hour at 1 kPa and up to 400 °C."}}, "precursor_on_a_full_layer": {"Ru(0001)": {"cell": "1.57 nm², with 175 atoms in the slab and its layer, 2×2 k-points and a cutoff of 540 eV", "not_searched": ["No attack on the inhibitor was searched, since none of the usual sorts suits it and this precursor."], "whole_molecule": {"held_by": "no bond or hydrogen bond, going by distances", "shortest_distances_Å": {"its H to an inhibitor's H": 2.21}, "height_of_its_Ru_above_the_undisturbed_layer's_highest_heavy_atom_Å": 2.8, "bader_charge_of_the_bound_molecule_e": -0.02, "binding_energy_eV": {"r²SCAN+rVV10": -0.45, "rev-vdW-DF2": -0.34, "optB88-vdW": -0.52, "spread": "0.18 eV (40%)"}, "vibrations": "estimated", "desorption": {"log10_rate_constant_per_second": {"r²SCAN+rVV10": ["at once", "at once", "at once"], "rev-vdW-DF2": ["at once", "at once", "at once"], "optB88-vdW": [12.7, "at once", "at once"]}}}, "fastest_reaction_by_r²SCAN+rVV10_at_250_C": {"equation": "Ru(tmm)(CO)₃ → C₇H₅O₃Ru* + H*, by C–H scission", "doubts": ["Some of these results are doubtful; see the notes after them."], "sort": "scission of one of its C–H bonds", "lengths_at_its_top_Å": {"C–H, parting": 1.68}, "barrier_eV": {"r²SCAN+rVV10": 1.91, "rev-vdW-DF2": 2.06, "optB88-vdW": 2.13, "spread": "0.22 eV (12%)"}, "top_eV": {"r²SCAN+rVV10": 1.45, "rev-vdW-DF2": 1.72, "optB88-vdW": 1.6, "spread": "0.27 eV (19%)"}, "reaction_energy_eV": {"r²SCAN+rVV10": 0.57, "rev-vdW-DF2": 0.87, "optB88-vdW": 0.72, "spread": "0.30 eV (53%)"}, "vibrations": "estimated", "log10_prefactor_per_second_at_250_C": 11.4, "notes_on_the_results": {"doubts": ["By r²SCAN+rVV10 at 250 °C its H could return within a second, so its rate holds only if that H is carried off.", "The search moved inhibitors by up to 2.1 Å across the face, and the energies include that. No barrier to those moves was calculated, so the layer may block more than this shows."]}}, "log10_rate_of_the_fastest_reaction_per_site_per_second": {"r²SCAN+rVV10": [-17.9, -15.0, -12.9], "rev-vdW-DF2": [-20.9, -17.1, -14.6], "optB88-vdW": [-17.3, -14.2, -12.3], "spread": [3.6, 2.9, 2.3]}, "other_reactions": [{"equation": "Ru(tmm)(CO)₃ → Ru(tmm)(CO)₂* + CO*", "r²SCAN+rVV10": {"reaction_energy_eV": -0.48}}]}}, "precursor_on_a_layer_with_one_molecule_missing": {"Ru(0001)": {"cell": "1.57 nm², with 160 atoms in the slab and its layer, 2×2 k-points and a cutoff of 540 eV", "not_searched": ["No attack on the inhibitor was searched, since none of the usual sorts suits it and this precursor."], "whole_molecule": {"held_by": "no bond or hydrogen bond, going by distances", "shortest_distances_Å": {"its H to an inhibitor's H": 2.08}, "height_of_its_Ru_above_the_undisturbed_layer's_highest_heavy_atom_Å": 2.1, "bader_charge_of_the_bound_molecule_e": -0.02, "binding_energy_eV": {"r²SCAN+rVV10": -0.55, "rev-vdW-DF2": -0.39, "optB88-vdW": -0.61, "spread": "0.22 eV (40%)"}, "vibrations": "estimated", "desorption": {"log10_rate_constant_per_second": {"r²SCAN+rVV10": [12.4, "at once", "at once"], "rev-vdW-DF2": ["at once", "at once", "at once"], "optB88-vdW": [11.6, 12.8, "at once"]}}}, "fastest_reaction_by_r²SCAN+rVV10_at_250_C": {"equation": "Ru(tmm)(CO)₃ → C₇H₅O₃Ru* + H*, by C–H scission", "doubts": ["Some of these results are doubtful; see the notes after them."], "sort": "scission of one of its C–H bonds", "lengths_at_its_top_Å": {"C–H, parting": 1.55}, "barrier_eV": {"r²SCAN+rVV10": 1.2, "rev-vdW-DF2": 1.31, "optB88-vdW": 1.48, "spread": "0.28 eV (23%)"}, "top_eV": {"r²SCAN+rVV10": 0.65, "rev-vdW-DF2": 0.92, "optB88-vdW": 0.87, "spread": "0.27 eV (42%)"}, "reaction_energy_eV": {"r²SCAN+rVV10": 0.05, "rev-vdW-DF2": 0.36, "optB88-vdW": 0.34, "spread": "0.31 eV"}, "vibrations": "estimated", "log10_prefactor_per_second_at_250_C": 11.6, "notes_on_the_results": {"doubts": ["By r²SCAN+rVV10 at 250 °C its H could return within a second, so its rate holds only if that H is carried off."]}}, "log10_rate_of_the_fastest_reaction_per_site_per_second": {"r²SCAN+rVV10": [-8.1, -7.0, -6.1], "rev-vdW-DF2": [-11.3, -9.5, -8.3], "optB88-vdW": [-10.7, -9.1, -7.9], "spread": [3.2, 2.5, 2.2]}}}, "comparison": {"about": "These are calculated steps on ideal slabs, and no forecast of whether or where a film grows, even where the methods agree. A rule that we built on such steps called 22 of 50 published cases of selective deposition rightly (44%), where always saying “no selectivity” gets 25. What follows comes from the same states as the rates above. The precursor's uptake is how often an empty site gains it for at least a second. Where the bound molecule stays that long, every collision is assumed to count, less any that a calculated saddle before that state turns back. Otherwise it's the collisions times the chance of its likeliest reaction that leaves its central atom there. It has a range where a product can fall back or carry that atom off, or where the whole molecule, if it ignored its neighbours, would fill most sites but leaves within a second, as the further step that uses that state up takes a second or no time. Where r²SCAN+rVV10 has a by-product leave within that second, its calculated exit is the further step, and gives no range. By our own criterion the inhibitor stays where a lone molecule takes the layer's form within 100 s at 100 Pa, and then can't return to the gas within a second. A form that loses an H to a metal, or an acidic one to a bare metallic nitride's N or a metal's adsorbed O (whose hop to the metal is assumed), stays instead unless it's over 0.2 eV uphill in free energy, with that H adsorbed or gone as H₂ at 0.1 Pa, and always where we lack the H's energy. The layer is then taken to be complete, unless heat removes one of its molecules, or takes one over the top of a scission on a metal (other than a β hydrogen's), within a second, which may only thin it, and the precursor then has no rate. Nor has it where a form that wouldn't last crosses such a top, or loses one of two fragments other than H, sooner than it returns to the gas. Otherwise, where no form stays the surface is taken to be clean, though a few molecules may still break there, and where only another form does, whose layer wasn't calculated, the precursor has no rate. A layer is full by our own cut-off on what a further molecule gains, and a missing molecule's site is as it was before the inhibitor came. Further bonds, cross-links and reactions of a molecule's leftover ligands are left out, and only a few sorts of loss were searched. A form that has given off a by-product is assumed not to return, though on a hydroxylated oxide it might, by taking a neighbouring OH's proton.", "the_inhibitor's_fate": {"Ru(0001)": {"note": "These leave out its decomposition, which has no calculated rate.", "r²SCAN+rVV10": ["stays unless it decomposes", "stays unless it decomposes", "stays unless it decomposes"], "rev-vdW-DF2": ["stays unless it decomposes", "stays unless it decomposes", "stays unless it decomposes"], "optB88-vdW": ["stays unless it decomposes", "stays unless it decomposes", "stays unless it decomposes"]}, "hydroxylated Si₃N₄": {"r²SCAN+rVV10": ["reacts too slowly to stay", "reacts too slowly to stay", "reacts too slowly to stay"], "rev-vdW-DF2": ["reacts too slowly to stay", "reacts too slowly to stay", "reacts too slowly to stay"], "optB88-vdW": ["reacts too slowly to stay", "reacts too slowly to stay", "reacts too slowly to stay"], "HSE06-D3(BJ)": ["reacts too slowly to stay", "reacts too slowly to stay", "reacts too slowly to stay"], "ωB97M-V": ["reacts too slowly to stay", "reacts too slowly to stay", "reacts too slowly to stay"]}}, "log10_of_the_precursor's_uptake_on_Ru(0001)_over_that_on_hydroxylated Si₃N₄": {"without the inhibitor": {"r²SCAN+rVV10": [14.7, 12.8, 11.8], "rev-vdW-DF2": [14.9, 13.0, "11.6 to 13.1"], "optB88-vdW": [12.8, 11.3, 10.9], "spread": [2.1, 1.7, 2.2]}}, "at_250_C": {"the inhibitor": "By r²SCAN+rVV10, on Ru(0001) the inhibitor stays unless it decomposes, and on hydroxylated Si₃N₄ it reacts too slowly to stay. On Ru(0001) one more molecule would still lower the free energy, by about 0.1 eV, so a real layer may be denser, and may block better. On Ru(0001) no rate is given for the layer's loss by heat. The film's own surface is like Ru(0001), so in this model further doses of the inhibitor would fare on the film as they do there.", "without the inhibitor": "By r²SCAN+rVV10, on Ru(0001) the precursor binds by 4.2 eV and stays, and is assumed to be taken up at every collision, which is an upper limit, as any barrier on its way in is left out. On Ru(0001) its bound state already has a bond far longer than in the gas, and so is partly reacted. On hydroxylated Si₃N₄ the precursor is taken up by reacting (O–H* + Ru(tmm)(CO)₃ → O–Ru(CO)₃(tmm·H)*), at about 10^-9 s⁻¹. On hydroxylated Si₃N₄ that reaction may have an easier way than the one that is given, so the rate may be too low. Its calculated uptake is at least tenfold faster on Ru(0001) by all 3 methods."}}, "run_times": {"about": "Measured hours of all the calculations that this pair draws on, most of which other records share. A card is a GPU.", "programs": ["dft", "dft", "PET-MAD-S 1.6.0", "simple-dftd3 1.7"], "r²SCAN+rVV10": {"core_hours": 1215.38, "card_hours": 1.63}, "rev-vdW-DF2": {"core_hours": 187.26}, "optB88-vdW": {"core_hours": 185.28}, "HSE06-D3(BJ)": {"core_hours": 2.54, "card_hours": 0.08}, "ωB97M-V": {"core_hours": 5.97, "card_hours": 0.18}, "searches, and other runs": {"core_hours": 554.39, "card_hours": 0.32}}}